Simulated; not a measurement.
{"formula": "Ba4ErRu3O12", "space_group": "Cm", "property": "altermagnetism and spin splitting", "method": {"name": "r²SCAN", "program": "our DFT code", "known_error": "Its classing of a given order agreed with a second analysis for all 137 antiferromagnets in our tests, so it is as sure as the calculated order and structure."}, "notes": ["These values belong to the calculated collinear order, which may well not be the real one, and another order would have others.", "The class leaves out the moments of the 4f electrons that are held in the core, and so holds only while those have no order of their own.", "The remaining notes are on the crystal's structure and ground state.", "The crystal's structure is within 0.1 Å of space group C2/m.", "Er is calculated as trivalent, with its 4f electrons held in the core, so their moment and levels are left out. Its PAW file is pslibrary's, regenerated with an added f projector that was set by agreement with VASP.", "r²SCAN can choose the wrong magnetic order, or give one to a crystal that really has none."], "caution": "The crystal's structure or ground state is in some doubt; see the notes after the results.", "structure": {"cell": {"a": 10.201, "b": 5.865, "c": 10.196, "beta": 108.93}, "sites": [["Ba", "2a", 0, 0, 0], ["Ba", "2a", 0.1566, 0, 0.4639], ["Ba", "2a", 0.414, 0, 0.2439], ["Ba", "2a", 0.5737, 0, 0.7112], ["Er", "2a", 0.2865, 0, 0.8553], ["Ru", "2a", 0.6971, 0, 0.0945], ["Ru", "2a", 0.7857, 0, 0.3538], ["Ru", "2a", 0.876, 0, 0.6158], ["O", "2a", 0.0717, 0, 0.7168], ["O", "2a", 0.5009, 0, 0.9944], ["O", "2a", 0.6767, 0, 0.4904], ["O", "2a", 0.8966, 0, 0.2194], ["O", "4b", 0.1664, 0.2639, 0.2295], ["O", "4b", 0.2341, 0.2632, 0.9808], ["O", "4b", 0.339, 0.263, 0.7287], ["O", "4b", 0.4078, 0.2695, 0.4801]], "relaxed_in": "r²SCAN", "starting_structure": "a calculated one from the Materials Project"}, "values": {"is_altermagnet_without_4f_moments": false, "largest_spin_moment_within_a_sphere_without_4f_moments_μB": 1.29}, "ground_state": {"method": "r²SCAN", "program": "our DFT code", "energy_above_hull_meV_per_atom": 5, "magnetic_order_without_4f_moments": "antiferromagnetic", "kind_of_order_is_decided_in_this_method": false}, "notes_on_the_results": {"notes": ["In the calculated order, spins are parallel out to 2.50 Å, and opposed in all of the Ru2–Ru3 pairs at 2.53 Å. An element's sites are numbered as they come in the structure. The real crystal's pattern can be another.", "It isn't an altermagnet, since a translation takes one spin's atoms to the other's, which makes the two spins' bands the same at every k-point. None of the orders that were searched is one.", "The remaining notes are on the crystal's structure and ground state.", "The crystal's relaxation began in space group R-3m with 20 atoms in the primitive cell, and didn't keep that symmetry.", "The magnetic order is undecided, since the states that were compared may fill their orbitals differently.", "Without a U, the gap in r²SCAN of a compound with moments on an open d shell can be several times too narrow.", "The ground state leaves out spin–orbit coupling, which is strong on Ru, and can change or remove the moments, and with them the order and any gap."]}}